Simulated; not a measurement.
{"formula": "K2NpSbSe4", "space_group": "P2/m", "property": "electric field gradients and quadrupole couplings", "method": {"name": "r²SCAN+rVV10", "program": "dft", "known_error": "In our tests on 74 crystals, none a known magnet or with a U, 83 quadrupole couplings lay typically 10% from the measured ones, but small ones can be far off, and in four salts with nearly degenerate d orbitals Fe's Mössbauer splittings were mostly 1.6 to 3 times too large."}, "notes": ["The gradients are for atoms at rest. Vzz is the tensor's principal value of largest size. A coupling is the size of eQVzz/h, for the isotope's tabulated quadrupole moment Q (Stone, IAEA, INDC(NDS)-0833, 2021). A site's number counts its element's sites in the structure's order.", "Spin–orbit coupling is left out, which can move the gradients at and beside Np and Sb. In our tests it moved some heavy elements' by next to nothing, and Bi's in Bi₂Se₃ by over half.", "The gradients are those of the magnetic state, whose order, uneven filling of the orbitals or slight distortion can give a site a gradient or an asymmetry that the structure's symmetry forbids. Where it makes a site's atoms differ, the largest is given. An NQR line leaves out the hyperfine field of that order, which would split it.", "The remaining notes are on the crystal's structure and ground state.", "A partly filled 5f shell has several states in r²SCAN, and a calculation can end in one that is up to 0.1 eV per atom above the lowest, with another gap and another ranking of the magnetic orders.", "The ground state's moments on neptunium are the spins alone, without the orbital moments that spin–orbit coupling brings. The real moments on neptunium, and their order, may be quite different, or they may vanish.", "r²SCAN puts the filled 5f levels of neptunium too high and the empty ones too low, so the real gap may be much wider than r²SCAN's.", "The ground state leaves out spin–orbit coupling, which may narrow its gap.", "r²SCAN+rVV10 can choose the wrong magnetic order, or give one to a crystal that really has none."], "caution": "The crystal's structure or ground state is in some doubt; see the notes after the results.", "structure": {"cell": {"a": 7.396, "b": 4.245, "c": 7.936, "beta": 107.95}, "sites": [["K", "1a", 0, 0, 0], ["K", "1e", 0.5, 0.5, 0], ["Np", "1f", 0, 0.5, 0.5], ["Sb", "1g", 0.5, 0, 0.5], ["Se", "2m", 0.2414, 0, 0.711], ["Se", "2n", 0.2668, 0.5, 0.2891]], "relaxed_in": "r²SCAN+rVV10", "starting_structure": "a calculated one from the Alexandria database"}, "values": {"sites": {"K1": {"Vzz_1e21_V_per_m2": -1.16, "asymmetry": 0.12, "isotope": "39K", "quadrupole_coupling_size_MHz": 1.7, "highest_NQR_line_MHz": 0.85}, "K2": {"Vzz_1e21_V_per_m2": -1.39, "asymmetry": 0.02, "isotope": "39K", "quadrupole_coupling_size_MHz": 2.02, "highest_NQR_line_MHz": 1.01}, "Np": {"Vzz_1e21_V_per_m2": null}, "Sb": {"Vzz_1e21_V_per_m2": -3.16, "asymmetry": 0.79, "Vzz_axis": "at 44° to its shortest bond (to Se)", "isotope": "121Sb", "quadrupole_coupling_size_MHz": 41.4, "highest_NQR_line_MHz": 11.3}, "Se1": {"Vzz_1e21_V_per_m2": 16.2, "asymmetry": 0.1}, "Se2": {"Vzz_1e21_V_per_m2": -17.5, "asymmetry": 0.23}}}, "ground_state": {"method": "r²SCAN+rVV10", "program": "dft", "energy_above_hull_meV_per_atom": 13, "magnetic_order": "ferromagnetic", "kind_of_order_is_decided_in_this_method": false}, "notes_on_the_results": {"notes": ["In 10²¹ V/m², Vzz comes out as +10.7 (asymmetry 0.22) at Np. That isn't given as a value, since the f shell may be partly filled, and this calculation can't be relied on for which of its orbitals are filled.", "By Löwdin's projections, Sb's p orbital along the axis of Vzz holds 0.80 electrons, and the two across it 0.76 each on average. These counts move charge from anions to cations, so they compare only between sites with like neighbours, and to about 0.03 electron. In our tests an imbalance of under 0.2 electron followed the gradient poorly.", "The remaining notes are on the crystal's structure and ground state.", "The magnetic order is undecided, since the states that were compared may fill their orbitals differently."]}, "run_times": {"this_property": ["r²SCAN+rVV10 single point with electric field gradients (8 atoms, 168 k-points, spin-polarised): 5.2 min on 16 vCPUs (Intel Xeon).", "r²SCAN+rVV10 single point (8 atoms, 168 k-points, spin-polarised): 5.6 min on 16 vCPUs (Intel Xeon).", "Together these used 2.9 vCPU-hours."]}}